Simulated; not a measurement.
{"formula": "Y2ZnGe", "space_group": "P2_1/m", "property": "relaxed structure and formation energy", "method": {"name": "r²SCAN", "program": "dft", "known_error": "On alloys and other crystals with few anions or none in our tests, it missed measured formation enthalpies by 0.05 eV per atom and volumes by 1.5% on average. Its competing phases and elements may have used any of our builds. Put on one zero, their energies agreed within 0.13 meV per atom in nine of ten, but about one magnetic run in fifty ended in another state."}, "notes": ["A learned potential took the relaxation's first steps, and DFT finished it. No distortion of lower symmetry was looked for, except any that an order of spins or orbitals brings, so the crystal may be unstable against one.", "The hull is built from a list of measured and predicted phases of these elements, in the same method. Most of those were relaxed by a learned potential and then loosely by DFT, which in a few left the potential's cell as it was.", "In our tests the cohesive energies of 22 transition metals missed by 0.4 eV per atom on average, and a compound carries its elements' errors in proportion.", "The states at the Fermi level are averaged over about 0.1 eV.", "A label such as Y1 counts that element's sites, in the structure's order.", "The formation energy is relative to hcp Y (ferromagnetic in r²SCAN, unlike the real metal; the moments lower that metal by about 40 meV per Y atom), hcp Zn and diamond Ge."], "caution": "Some of these results are doubtful; see the notes after them.", "structure": {"cell": {"a": 5.803, "b": 4.074, "c": 8.34, "beta": 108.99}, "sites": [["Y", "2e", 0.2106, 0.25, 0.4287], ["Y", "2e", 0.7117, 0.25, 0.9302], ["Zn", "2e", 0.639, 0.25, 0.286], ["Ge", "2e", 0.1389, 0.25, 0.7882]], "relaxed_in": "r²SCAN", "before_relaxation": {"source": "a calculated one from the Alexandria database", "space_group": "P2_1/m", "cell": {"a": 5.825, "b": 4.103, "c": 8.346, "beta": 109.04}, "sites": [["Y", "2e", 0.2098, 0.25, 0.4284], ["Y", "2e", 0.7132, 0.25, 0.9312], ["Zn", "2e", 0.6363, 0.25, 0.2881], ["Ge", "2e", 0.1354, 0.25, 0.7888]]}}, "values": {"formation_energy_eV_per_atom": -0.725, "energy_above_hull_meV_per_atom": 49, "cohesive_energy_eV_per_atom": 4.12, "band_gap_eV": 0.0, "states_at_fermi_level_per_eV_per_atom": 0.61, "unenhanced_sommerfeld_coefficient_mJ_per_K2_per_mol_of_atoms": 1.43, "density_g_per_cm3": 5.62, "volume_Å3_per_atom": 23.31, "magnetic_order": "ferromagnetic", "kind_of_order_is_decided_in_this_method": false, "net_moment_μB_per_formula_unit": 0.63, "dimensions_of_bonding": 3, "is_polar": false, "nearest_neighbours_Å": {"Zn–Ge": 2.59, "Y–Ge": 3.02}, "neighbours": {"Y1": "3 Ge (2 at 3.02 and 1 at 3.16 Å), 4 Zn (2 at 3.04, 1 at 3.09 and 1 at 3.14 Å) and 6 Y (2 at 3.66 and 4 at 3.77 Å)", "Y2": "4 Ge (2 at 3.02, 1 at 3.08 and 1 at 3.14 Å), 3 Zn (2 at 3.03 and 1 at 3.13 Å) and 6 Y (2 at 3.66, 2 at 3.76 and 2 at 3.77 Å)", "Zn": "2 Ge at 2.59 Å (104° apart) and 7 Y at 3.03 to 3.14 Å", "Ge": "2 Zn at 2.59 Å (104° apart) and 7 Y at 3.02 to 3.16 Å"}, "lowest_mixture_of_other_formulas": [{"formula": "YZn2", "space_group": "Imma", "share_of_atoms": 0.375, "formation_energy_eV_per_atom": -0.453, "structure_is_by_analogy": true}, {"formula": "Y5Ge3", "space_group": "P6_3/mcm", "share_of_atoms": 0.333, "formation_energy_eV_per_atom": -0.927, "structure_is_from": "the Materials Project"}, {"formula": "Y4Ge3", "space_group": "I-43d", "share_of_atoms": 0.292, "formation_energy_eV_per_atom": -1.013, "structure_is_by_analogy": true}], "energy_above_that_mixture_meV_per_atom": 49}, "notes_on_the_results": {"notes": ["A rougher run with slight opposed spins ended close enough in energy to parallel spins that those may not be the lowest, so the kind of order isn't decided.", "Another structure of this formula, one built by analogy with a form of Pm₂ZnGe, in space group Fm-3m, lies 151 meV per atom above the crystal.", "DFT often gives a metal weak moments that the real one lacks, so this one's may not be real."]}, "run_times": {"relaxation_and_ground_state": ["The learned potential PET-MAD, first guess at the structure, which DFT may not use (8 atoms): 14 s on 4 vCPUs (AMD EPYC).", "r²SCAN single point, 7 runs (8 atoms): from 14 s (180 k-points, light settings) to 65 s (180 k-points, spin-polarised, light settings) on 4 vCPUs (AMD EPYC), summing to 3.9 min.", "r²SCAN single point, 5 runs: from 9 s (8 atoms, 480 k-points) to 23 s (8 atoms, 480 k-points, spin-polarised) on 16 vCPUs (AMD EPYC), summing to 72 s.", "r²SCAN relaxation, 2 runs (8 atoms, 240 k-points): 13 s (5 steps) and 27 s (spin-polarised, 6 steps) on 16 vCPUs (AMD EPYC).", "r²SCAN single point with band energies (8 atoms, 480 k-points, bands at 327 k-points, spin-polarised): 36 s on 16 vCPUs (AMD EPYC).", "Together these used 56 vCPU-minutes."]}}